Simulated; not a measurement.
{"material": "Hf on InGaP₂(001)", "family": "semiconductors under one contact", "design": {"semiconductor": "InGaP2", "face": "(001)", "contact": "Hf"}, "name": "Hf on InGaP₂(001)", "semiconductor": "InGaP2", "semiconductor_face": "(001)", "contact": "Hf", "contact_structure": "hcp", "contact_space_group": "P6_3/mmc", "spin": "none, so any magnetic order is left out", "terminating_element": null, "segregated_element": null, "method": "Periodic cells of alternating semiconductor and contact, each with two interfaces and its own orientation of the contact, which takes the strain. The learned potential PET-MAD chose each cell's endings and arrangement. Our DFT code then relaxed all but the semiconductor's middle in r²SCAN (PAW, 480 eV). A barrier joins r²SCAN's Fermi level to the bulk's HSE06 band edges through the electrostatic potential in that middle, with spin–orbit coupling in the valence edge. It and the interface energy are means of the cell's two interfaces. The interface energy is against the bulk semiconductor and the strained contact, whose strain energy is the learned potential's, at the chemical potentials given, which are in the middle of any range that is left free, and against the pure element for any added atoms. That with no reservoir has each cell at the potentials that favour it least, of those that the two crystals allow with the difference between the two mixed elements held as given. A relaxation has settled once its forces are under 0.12 eV/Å and the next step promises under 0.03 eV, or once they are under 0.35 eV/Å and two steps have gained under 0.03 eV.", "check_against_measurements": {"summary": "The calculated electron barriers were compared with 84 published values, for cleanly laid metals and a few silicides on 16 semiconductors, and their difference between two semiconductors under one contact was 0.42 eV off (root mean square), or 0.38 eV without two partly finished cases. Diamond, SiC, GaN and ZnO were then set aside, as their barriers had been 0.6 to 1.2 eV off in separate checks of changing the contact, and on the other eleven it was 0.30 eV off, against 0.58 eV for predicting none, with barriers that were 0.16 eV too low on average, and nearly 0.4 eV on ZnS, ZnTe and CdTe. The difference between two contacts on one III–V crystal was worse than predicting none, and so was that between two nitrides or other such compounds on Si or Ge. On Ge, counting a later comparison, six of the seven contacts that were calculated under 0.35 eV measure 0.49 to 0.60. The ordered alloys, InAs, GaSb, AlSb, AlP, BP, BAs, BeTe, CdSe, the polar faces of CdS, compound contacts on any of these but Si and Ge, hole barriers, interface energies and the effect of changing the face are unchecked.", "properties": {"electron barrier": {"bar": "missed, with an error in a change of 0.42 eV, against a bar of 0.40 and 1.50 for predicting no change, once two partly finished cases are counted", "least_change_taken_as_resolved": "0.45 eV"}}, "failed": {"a barrier's change between two contacts on one III–V crystal": "an error in a change of 0.22 eV, against a bar of 0.40 and 0.17 for predicting no change", "a barrier's change between two nitrides or other such compounds on Si or Ge": "an error in a change of 0.36 eV, against a bar of 0.40 and 0.26 for predicting no change"}}, "notes": ["every interface is clean and at 0 K; the search lets the outer 3 to 4 Å of each crystal mix, which for a reactive metal can take up most or all of the contact, as that may be only 11 Å thick", "the search is short and can miss the lowest arrangement, and the barriers have no image lowering or band bending", "the k-mesh is shifted to leave out the zone's centre, so states at a band's very edge aren't sampled; a negative barrier means that the Fermi level lies in the band, and its size is rough", "VASP supplied the band edges' small steps from the k-mesh to the true extrema, and the spin–orbit shift", "the two mixed elements' chemical potentials differ as the energies of formation of InP and GaP do, or as nearly as the contact allows", "InGaP₂ is an ordered crystal, which stands for the alloy with equal parts"], "caution": "Some of these results are doubtful; see the notes after them.", "electron_barrier_eV": 0.79, "hole_barrier_eV": 0.94, "hse06_band_gap_eV": 1.73, "interface_energy_J_per_m2": -1.57, "interface_energy_with_no_reservoir_J_per_m2": -1.33, "values_are": "means over the cells", "cells_without_a_result": 0, "barrier_standard_error_eV": 0.1, "barrier_standard_error_is": "from these cells' scatter", "chemical_potentials_against_the_elements_eV": {"In": -0.35, "Ga": -0.64, "P": -0.35, "Hf": 0.0}, "cells": [{"contact_face": "(10-10)", "contact_strains_percent": [6.2, -6.5], "area_angstrom2": 64.1, "formula": "Ga16Hf34In16P40", "electron_barrier_eV": 0.82, "hole_barrier_eV": 0.92, "interface_energy_J_per_m2": -1.71, "rough_electron_barriers_at_the_semiconductors_upper_and_lower_faces_from_the_field_in_its_middle_eV": [0.55, 1.09], "k_mesh": [6, 2, 1], "largest_force_eV_per_angstrom": 0.08, "relaxation_settled": true, "thickest_mixed_layer_angstrom": 3.5, "contact_atoms": 34, "contact_atoms_over_3.6_angstrom_from_the_semiconductors": 8, "structure_from_the_learned_potential": {"lattice_angstrom": [[4.002, 4.002, 0.0], [-8.004, 8.004, 0.0], [-2.14, -0.519, 36.149]], "species": ["Hf", "Hf", "Hf", "Hf", "Hf", "Hf", "Hf", "Hf", "P", "P", "P", "P", "Hf", "Hf", "Hf", "P", "P", "In", "In", "In", "In", "P", "P", "P", "P", "Ga", "Ga", "Ga", "Ga", "P", "P", "P", "P", "In", "In", "In", "In", "P", "P", "P", "P", "Ga", "Ga", "Ga", "Ga", "P", "P", "P", "P", "In", "In", "In", "In", "P", "P", "P", "P", "Ga", "Ga", "Ga", "Ga", "P", "P", "P", "P", "In", "In", "In", "In", "P", "P", "P", "P", "Ga", "Ga", "Ga", "Ga", "P", "Hf", "Hf", "Hf", "P", "P", "Hf", "Hf", "Hf", "Hf", "P", "P", "P", "Hf", "Hf", "Hf", "Hf", "Hf", "Hf", "Hf", "Hf", "Hf", "Hf", "Hf", "Hf", "Hf", "Hf", "Hf", "Hf"], "cartesian_positions_angstrom": [[-1.913, 7.352, -15.682], [1.264, 6.383, -15.616], [0.133, 1.133, -15.362], [-4.823, 8.209, -14.978], [-2.781, 10.221, -14.647], [-0.73, 4.432, -14.346], [-3.758, 5.201, -14.286], [2.276, 3.299, -13.973], [-0.41, 6.856, -13.684], [0.171, 2.501, -13.042], [-4.383, 9.518, -12.654], [-5.142, 6.523, -12.604], [-2.594, 7.604, -12.575], [-2.23, 2.326, -12.539], [-7.053, 8.271, -12.307], [-2.222, 4.888, -12.119], [2.536, 4.152, -11.32], [-1.987, 9.438, -10.024], [-6.0, 9.89, -9.997], [-2.002, 6.332, -9.852], [-1.939, 2.2, -9.669], [-3.962, 9.996, -8.431], [-4.048, 5.969, -8.403], [-0.036, 5.994, -8.28], [0.099, 2.055, -8.244], [-0.023, 8.022, -7.007], [-4.032, 8.015, -7.086], [0.036, -0.02, -7.058], [0.013, 4.006, -6.938], [-2.035, 8.001, -5.728], [-5.99, 7.998, -5.723], [2.047, 4.007, -5.707], [-2.024, 4.006, -5.698], [-2.001, 6.003, -4.164], [-6.003, 6.003, -4.164], [2.001, 2.001, -4.164], [2.001, 6.003, -4.164], [0.0, 6.003, -2.616], [-4.002, 6.003, -2.616], [-4.002, 10.005, -2.616], [0.0, 2.001, -2.616], [0.0, 8.004, -1.308], [-4.002, 8.004, -1.308], [0.0, 0.0, -1.308], [0.0, 4.002, -1.308], [-2.001, 8.004, 0.0], [-6.003, 8.004, 0.0], [2.001, 4.002, 0.0], [-2.001, 4.002, 0.0], [-2.001, 6.003, 1.549], [-6.003, 6.003, 1.549], [2.001, 2.001, 1.549], [2.001, 6.003, 1.549], [0.0, 6.003, 3.098], [-4.002, 6.003, 3.098], [-4.002, 10.005, 3.098], [0.0, 2.001, 3.098], [0.0, 8.004, 4.406], [-4.002, 8.004, 4.406], [0.0, 0.0, 4.406], [0.0, 4.002, 4.406], [-1.974, 7.996, 5.693], [-6.019, 8.077, 5.72], [1.987, 3.917, 5.734], [-1.999, 3.95, 5.729], [1.927, 5.899, 7.244], [-6.006, 6.041, 7.165], [-1.997, 5.987, 7.22], [-6.068, 9.997, 7.434], [-0.229, 2.378, 8.934], [-3.914, 9.974, 8.794], [-4.007, 6.087, 8.742], [-0.022, 6.113, 8.942], [-1.058, 4.393, 10.254], [-3.428, 7.94, 10.094], [-0.253, 8.204, 10.166], [0.668, 1.391, 10.894], [2.341, 3.302, 11.236], [-2.967, 10.619, 11.09], [1.864, 5.858, 11.008], [-5.26, 9.002, 12.567], [-4.435, 6.553, 12.228], [-0.49, 5.956, 12.27], [-1.949, 8.052, 12.476], [0.29, 3.582, 12.882], [-2.826, 4.51, 12.705], [3.634, 4.294, 13.293], [-1.931, 2.377, 13.927], [-3.174, 9.789, 13.938], [1.427, 1.996, 14.48], [-3.766, 6.834, 14.786], [-0.729, 6.01, 14.845], [1.919, 4.39, 15.574], [-6.816, 7.743, 15.722], [-2.761, 3.972, 15.936], [-0.168, 2.564, 16.386], [-1.656, 8.736, 15.907], [-4.658, 9.637, 16.161], [0.613, 5.398, 17.907], [3.438, 4.096, 18.175], [-2.222, 6.372, 17.786], [-5.032, 7.132, 17.735], [-0.179, 8.291, 18.898], [-1.207, 3.159, 19.228], [-3.135, 9.354, 18.934], [1.645, 1.845, 18.867]]}, "structure_relaxed_in_r2scan": {"lattice_angstrom": [[4.002, 4.002, 0.0], [-8.004, 8.004, 0.0], [-2.297, -0.477, 36.156]], "species": ["Hf", "Hf", "Hf", "Hf", "Hf", "Hf", "Hf", "Hf", "P", "P", "P", "P", "Hf", "Hf", "Hf", "P", "P", "In", "In", "In", "In", "P", "P", "P", "P", "Ga", "Ga", "Ga", "Ga", "P", "P", "P", "P", "In", "In", "In", "In", "P", "P", "P", "P", "Ga", "Ga", "Ga", "Ga", "P", "P", "P", "P", "In", "In", "In", "In", "P", "P", "P", "P", "Ga", "Ga", "Ga", "Ga", "P", "P", "P", "P", "In", "In", "In", "In", "P", "P", "P", "P", "Ga", "Ga", "Ga", "Ga", "P", "Hf", "Hf", "Hf", "P", "P", "Hf", "Hf", "Hf", "Hf", "P", "P", "P", "Hf", "Hf", "Hf", "Hf", "Hf", "Hf", "Hf", "Hf", "Hf", "Hf", "Hf", "Hf", "Hf", "Hf", "Hf", "Hf"], "cartesian_positions_angstrom": [[-1.957, 7.394, -15.765], [1.204, 6.412, -15.697], [0.065, 1.295, -15.288], [-4.853, 8.254, -14.906], [-2.731, 10.222, -14.73], [-0.666, 4.335, -14.425], [-3.746, 5.164, -14.253], [2.318, 3.194, -14.029], [-0.469, 6.8, -13.77], [0.225, 2.522, -12.934], [-4.246, 9.554, -12.645], [-5.165, 6.511, -12.603], [-2.552, 7.598, -12.54], [-2.233, 2.366, -12.585], [-7.13, 8.223, -12.262], [-2.216, 4.902, -12.142], [2.501, 4.115, -11.332], [-2.001, 9.451, -10.02], [-6.031, 9.83, -10.006], [-1.977, 6.322, -9.842], [-1.93, 2.183, -9.696], [-3.989, 9.991, -8.431], [-4.048, 5.98, -8.401], [-0.016, 5.991, -8.277], [0.086, 2.055, -8.233], [-0.012, 8.026, -7.015], [-4.033, 8.02, -7.079], [0.026, -0.027, -7.066], [0.007, 3.999, -6.936], [-2.029, 8.001, -5.728], [-5.997, 7.998, -5.72], [2.039, 4.005, -5.704], [-2.024, 4.009, -5.692], [-2.001, 6.003, -4.164], [-6.003, 6.003, -4.164], [2.001, 2.001, -4.164], [2.001, 6.003, -4.164], [0.0, 6.003, -2.616], [-4.002, 6.003, -2.616], [-4.002, 10.005, -2.616], [0.0, 2.001, -2.616], [0.0, 8.004, -1.308], [-4.002, 8.004, -1.308], [0.0, 0.0, -1.308], [0.0, 4.002, -1.308], [-2.001, 8.004, 0.0], [-6.003, 8.004, 0.0], [2.001, 4.002, 0.0], [-2.001, 4.002, 0.0], [-2.001, 6.003, 1.549], [-6.003, 6.003, 1.549], [2.001, 2.001, 1.549], [2.001, 6.003, 1.549], [0.0, 6.003, 3.098], [-4.002, 6.003, 3.098], [-4.002, 10.005, 3.098], [0.0, 2.001, 3.098], [0.0, 8.004, 4.406], [-4.002, 8.004, 4.406], [0.0, 0.0, 4.406], [0.0, 4.002, 4.406], [-1.979, 8.015, 5.685], [-6.017, 8.078, 5.73], [1.994, 3.936, 5.73], [-2.001, 3.95, 5.731], [1.934, 5.903, 7.271], [-5.985, 6.041, 7.192], [-1.998, 6.0, 7.199], [-6.039, 10.019, 7.419], [-0.184, 2.372, 8.918], [-3.898, 10.007, 8.808], [-3.972, 6.096, 8.749], [-0.049, 6.095, 8.921], [-0.999, 4.361, 10.28], [-3.447, 7.953, 10.134], [-0.171, 8.178, 10.145], [0.709, 1.406, 10.883], [2.419, 3.299, 11.259], [-2.94, 10.609, 11.111], [1.906, 5.881, 11.015], [-5.214, 8.99, 12.592], [-4.433, 6.537, 12.226], [-0.412, 5.994, 12.303], [-1.898, 8.066, 12.497], [0.278, 3.574, 12.864], [-2.811, 4.479, 12.656], [3.658, 4.296, 13.339], [-1.867, 2.38, 13.909], [-3.092, 9.899, 13.915], [1.418, 1.981, 14.466], [-3.755, 6.74, 14.743], [-0.763, 6.027, 14.83], [1.861, 4.426, 15.573], [-6.906, 7.73, 15.864], [-2.718, 3.889, 15.955], [-0.126, 2.475, 16.417], [-1.703, 8.71, 15.896], [-4.665, 9.614, 16.07], [0.512, 5.405, 17.928], [3.22, 4.04, 18.282], [-2.276, 6.4, 17.682], [-5.006, 7.088, 17.644], [-0.224, 8.289, 18.81], [-1.279, 3.143, 19.144], [-3.135, 9.438, 18.899], [1.635, 1.579, 18.815]]}}, {"contact_face": "(0001)", "contact_strains_percent": [6.2, 2.1], "area_angstrom2": 48.0, "formula": "Ga11Hf33In12P28", "electron_barrier_eV": 1.04, "hole_barrier_eV": 0.7, "interface_energy_J_per_m2": -1.68, "rough_electron_barriers_at_the_semiconductors_upper_and_lower_faces_from_the_field_in_its_middle_eV": [0.85, 1.22], "depth_of_the_deepest_atom_whose_bonding_differs_from_the_bulks_angstrom": 4.1, "k_mesh": [6, 4, 1], "largest_force_eV_per_angstrom": 0.059, "relaxation_settled": true, "thickest_mixed_layer_angstrom": 2.3, "contact_atoms": 33, "contact_atoms_over_3.6_angstrom_from_the_semiconductors": 15, "structure_from_the_learned_potential": {"lattice_angstrom": [[4.002, 4.002, 0.0], [-8.004, 4.002, 0.0], [-3.969, 0.815, 39.404]], "species": ["Hf", "Hf", "Hf", "Hf", "Hf", "P", "P", "P", "Hf", "Hf", "Hf", "Hf", "P", "P", "In", "In", "In", "P", "P", "P", "Ga", "Ga", "Ga", "P", "P", "P", "In", "In", "In", "P", "P", "P", "Ga", "Ga", "Ga", "P", "P", "P", "In", "In", "In", "P", "P", "P", "Ga", "Ga", "Ga", "P", "P", "P", "In", "In", "In", "P", "P", "Ga", "Hf", "Hf", "Hf", "Hf", "Ga", "P", "P", "P", "Hf", "Hf", "Hf", "Hf", "Hf", "Hf", "Hf", "Hf", "Hf", "Hf", "Hf", "Hf", "Hf", "Hf", "Hf", "Hf", "Hf", "Hf", "Hf", "Hf"], "cartesian_positions_angstrom": [[-1.118, 5.821, -15.912], [-7.458, 4.443, -15.792], [-1.816, 2.703, -15.719], [-4.431, 5.014, -15.697], [1.327, 3.583, -15.66], [-4.627, 6.976, -14.14], [-2.628, 4.507, -14.038], [0.551, 5.657, -14.004], [-2.204, 6.863, -13.257], [1.524, 1.951, -12.875], [-1.294, 0.971, -12.832], [-0.682, 4.059, -12.518], [-6.888, 4.133, -11.2], [1.387, 3.854, -11.041], [-1.889, 5.75, -10.144], [-1.916, 2.35, -10.066], [-6.032, 5.917, -9.492], [-3.96, 2.068, -8.442], [-3.832, 5.958, -8.363], [-0.141, 2.0, -8.208], [-3.977, 3.981, -7.036], [-0.002, -0.03, -6.996], [0.003, 4.07, -7.05], [-5.984, 4.001, -5.718], [1.989, 3.989, -5.713], [-1.986, 4.015, -5.71], [-2.001, 6.003, -4.164], [2.001, 2.001, -4.164], [-2.001, 2.001, -4.164], [-4.002, 2.001, -2.616], [-4.002, 6.003, -2.616], [0.0, 2.001, -2.616], [-4.002, 4.002, -1.308], [0.0, 0.0, -1.308], [0.0, 4.002, -1.308], [-6.003, 4.002, 0.0], [2.001, 4.002, 0.0], [-2.001, 4.002, 0.0], [-2.001, 6.003, 1.549], [2.001, 2.001, 1.549], [-2.001, 2.001, 1.549], [-4.002, 2.001, 3.098], [-4.002, 6.003, 3.098], [0.0, 2.001, 3.098], [-4.002, 4.002, 4.406], [0.0, 0.0, 4.406], [0.0, 4.002, 4.406], [-6.012, 3.955, 5.704], [1.998, 3.881, 5.694], [-1.984, 4.069, 5.763], [-1.856, 1.938, 7.092], [-5.776, 5.862, 7.328], [-2.361, 6.057, 7.392], [-3.906, 2.173, 8.606], [0.034, 1.536, 8.945], [-3.912, 4.373, 9.557], [-4.372, 7.116, 9.581], [-2.049, 2.243, 10.469], [-1.548, 5.758, 10.552], [-6.27, 5.018, 11.056], [1.952, 3.807, 11.645], [-3.471, 6.781, 11.991], [-4.089, 3.296, 11.899], [-0.627, 3.762, 11.846], [-2.579, 4.445, 13.583], [0.523, 5.248, 13.576], [-0.267, 1.764, 13.481], [-5.809, 3.563, 13.816], [-5.162, 6.598, 13.972], [-1.272, 5.67, 16.156], [-2.08, 2.466, 16.06], [-7.674, 4.191, 16.181], [-4.376, 4.813, 16.223], [0.965, 3.351, 16.15], [-2.607, 4.297, 18.657], [0.555, 5.161, 18.662], [-5.073, 6.735, 18.635], [-5.87, 3.51, 18.664], [-0.27, 1.944, 18.653], [-1.318, 5.705, 21.18], [-2.08, 2.528, 21.156], [-7.65, 4.119, 21.176], [-4.446, 4.824, 21.16], [1.069, 3.316, 21.144]]}, "structure_relaxed_in_r2scan": {"lattice_angstrom": [[4.002, 4.002, 0.0], [-8.004, 4.002, 0.0], [-3.974, 0.91, 39.306]], "species": ["Hf", "Hf", "Hf", "Hf", "Hf", "P", "P", "P", "Hf", "Hf", "Hf", "Hf", "P", "P", "In", "In", "In", "P", "P", "P", "Ga", "Ga", "Ga", "P", "P", "P", "In", "In", "In", "P", "P", "P", "Ga", "Ga", "Ga", "P", "P", "P", "In", "In", "In", "P", "P", "P", "Ga", "Ga", "Ga", "P", "P", "P", "In", "In", "In", "P", "P", "Ga", "Hf", "Hf", "Hf", "Hf", "Ga", "P", "P", "P", "Hf", "Hf", "Hf", "Hf", "Hf", "Hf", "Hf", "Hf", "Hf", "Hf", "Hf", "Hf", "Hf", "Hf", "Hf", "Hf", "Hf", "Hf", "Hf", "Hf"], "cartesian_positions_angstrom": [[-1.132, 5.827, -15.925], [-7.458, 4.418, -15.823], [-1.797, 2.654, -15.794], [-4.405, 5.003, -15.708], [1.324, 3.514, -15.729], [-4.698, 6.983, -14.174], [-2.604, 4.379, -14.067], [0.566, 5.562, -14.067], [-2.32, 6.751, -13.262], [1.51, 1.963, -12.84], [-1.299, 0.983, -12.811], [-0.689, 4.079, -12.481], [-6.813, 4.124, -11.216], [1.395, 3.857, -11.016], [-1.896, 5.717, -10.159], [-1.906, 2.408, -10.07], [-6.048, 5.895, -9.475], [-3.959, 2.064, -8.448], [-3.834, 5.954, -8.366], [-0.156, 1.996, -8.196], [-3.986, 3.974, -7.04], [-0.007, -0.042, -6.994], [0.004, 4.071, -7.044], [-5.989, 4.002, -5.718], [1.988, 3.99, -5.709], [-1.994, 4.016, -5.711], [-2.001, 6.003, -4.164], [2.001, 2.001, -4.164], [-2.001, 2.001, -4.164], [-4.002, 2.001, -2.616], [-4.002, 6.003, -2.616], [0.0, 2.001, -2.616], [-4.002, 4.002, -1.308], [0.0, 0.0, -1.308], [0.0, 4.002, -1.308], [-6.003, 4.002, 0.0], [2.001, 4.002, 0.0], [-2.001, 4.002, 0.0], [-2.001, 6.003, 1.549], [2.001, 2.001, 1.549], [-2.001, 2.001, 1.549], [-4.002, 2.001, 3.098], [-4.002, 6.003, 3.098], [0.0, 2.001, 3.098], [-4.002, 4.002, 4.406], [0.0, 0.0, 4.406], [0.0, 4.002, 4.406], [-6.016, 3.973, 5.722], [1.993, 3.885, 5.69], [-1.983, 4.105, 5.752], [-1.828, 1.963, 7.046], [-5.807, 5.889, 7.354], [-2.388, 6.083, 7.422], [-3.878, 2.096, 8.56], [-0.021, 1.475, 8.952], [-3.918, 4.329, 9.496], [-4.408, 7.084, 9.662], [-2.061, 2.252, 10.434], [-1.521, 5.711, 10.5], [-6.247, 4.965, 11.048], [1.719, 3.784, 11.54], [-3.37, 6.664, 11.973], [-4.111, 3.307, 11.877], [-0.68, 3.773, 11.872], [-2.609, 4.506, 13.569], [0.53, 5.327, 13.574], [-0.202, 1.995, 13.649], [-5.819, 3.653, 13.831], [-5.113, 6.777, 13.88], [-1.233, 5.743, 16.108], [-2.108, 2.613, 16.05], [-7.711, 4.326, 16.177], [-4.332, 5.007, 16.178], [1.033, 3.463, 16.142], [-2.593, 4.406, 18.595], [0.564, 5.269, 18.613], [-5.087, 6.83, 18.612], [-5.833, 3.593, 18.557], [-0.286, 2.072, 18.612], [-1.317, 5.809, 21.055], [-2.057, 2.627, 21.084], [-7.618, 4.243, 21.063], [-4.432, 4.926, 21.049], [1.062, 3.416, 21.055]]}}, {"contact_face": "(0001)", "contact_strains_percent": [4.9, -6.0], "area_angstrom2": 96.1, "formula": "Ga24Hf67In24P54", "electron_barrier_eV": 0.54, "hole_barrier_eV": 1.19, "interface_energy_J_per_m2": -1.47, "rough_electron_barriers_at_the_semiconductors_upper_and_lower_faces_from_the_field_in_its_middle_eV": [0.46, 0.62], "k_mesh": [4, 2, 1], "largest_force_eV_per_angstrom": 0.046, "relaxation_settled": true, "thickest_mixed_layer_angstrom": 3.5, "contact_atoms": 67, "contact_atoms_over_3.6_angstrom_from_the_semiconductors": 25, "structure_from_the_learned_potential": {"lattice_angstrom": [[8.004, 0.0, 0.0], [0.0, 12.006, 0.0], [1.608, 3.909, 38.551]], "species": ["Hf", "Hf", "Hf", "Hf", "Hf", "Hf", "Hf", "Hf", "Hf", "Hf", "Hf", "P", "P", "P", "P", "Hf", "Hf", "Hf", "Hf", "Hf", "Hf", "Hf", "Hf", "P", "Hf", "P", "Hf", "Hf", "In", "In", "In", "In", "In", "In", "P", "P", "P", "P", "P", "P", "Ga", "Ga", "Ga", "Ga", "Ga", "Ga", "P", "P", "P", "P", "P", "P", "In", "In", "In", "In", "In", "In", "P", "P", "P", "P", "P", "P", "Ga", "Ga", "Ga", "Ga", "Ga", "Ga", "P", "P", "P", "P", "P", "P", "In", "In", "In", "In", "In", "In", "P", "P", "P", "P", "P", "P", "Ga", "Ga", "Ga", "Ga", "Ga", "Ga", "P", "P", "P", "P", "P", "P", "In", "In", "In", "In", "In", "In", "P", "P", "P", "P", "P", "P", "Ga", "Ga", "Ga", "Ga", "Ga", "Ga", "Hf", "Hf", "Hf", "P", "P", "Hf", "Hf", "Hf", "Hf", "Hf", "Hf", "Hf", "Hf", "Hf", "P", "P", "P", "P", "Hf", "Hf", "Hf", "Hf", "Hf", "Hf", "Hf", "Hf", "Hf", "Hf", "Hf", "Hf", "Hf", "Hf", "Hf", "Hf", "Hf", "Hf", "Hf", "Hf", "Hf", "Hf", "Hf", "Hf", "Hf", "Hf", "Hf", "Hf", "Hf", "Hf", "Hf", "Hf", "Hf"], "cartesian_positions_angstrom": [[2.505, 7.186, -15.56], [6.156, 11.596, -15.433], [4.676, 5.017, -15.58], [6.865, 2.748, -15.369], [5.42, 8.316, -15.327], [3.265, 10.502, -15.237], [3.968, 1.76, -15.179], [0.274, 9.33, -15.106], [1.637, 4.125, -15.013], [7.572, 6.326, -14.953], [1.063, 0.51, -14.74], [0.454, 2.428, -13.258], [3.544, 8.368, -13.442], [7.531, 10.999, -13.107], [3.221, 0.3, -13.01], [1.75, 6.511, -12.807], [5.982, 1.218, -12.736], [5.018, 10.325, -12.707], [4.713, 6.131, -12.839], [1.872, 10.06, -12.502], [2.852, 2.964, -12.388], [7.116, 8.076, -12.375], [7.341, 4.498, -12.499], [5.114, 3.556, -13.47], [0.719, 0.742, -11.336], [1.184, 8.148, -10.848], [3.77, 8.117, -10.631], [3.868, 0.28, -10.47], [6.192, 10.134, -10.078], [2.045, 5.394, -10.078], [6.107, 5.819, -10.058], [6.168, 2.595, -10.128], [2.167, 2.602, -9.531], [1.708, 10.442, -9.548], [4.029, 6.158, -8.506], [4.015, 10.005, -8.458], [4.285, 1.925, -8.335], [0.061, 5.952, -8.411], [0.015, 1.933, -8.398], [7.776, 10.008, -8.101], [-0.038, 0.044, -6.946], [0.0, 4.011, -7.072], [-0.01, 7.889, -7.032], [4.043, 11.985, -6.976], [4.041, 4.071, -7.081], [3.997, 8.013, -7.005], [5.996, 0.005, -5.66], [6.02, 4.009, -5.742], [5.996, 7.991, -5.718], [2.011, 12.01, -5.728], [2.026, 4.003, -5.766], [1.99, 8.006, -5.729], [6.003, 10.005, -4.164], [6.003, 2.001, -4.164], [6.003, 6.003, -4.164], [2.001, 10.005, -4.164], [2.001, 2.001, -4.164], [2.001, 6.003, -4.164], [8.004, 10.005, -2.616], [0.0, 2.001, -2.616], [0.0, 6.003, -2.616], [4.002, 10.005, -2.616], [4.002, 2.001, -2.616], [4.002, 6.003, -2.616], [0.0, 0.0, -1.308], [0.0, 4.002, -1.308], [0.0, 8.004, -1.308], [4.002, 12.006, -1.308], [4.002, 4.002, -1.308], [4.002, 8.004, -1.308], [6.003, 0.0, 0.0], [6.003, 4.002, 0.0], [6.003, 8.004, 0.0], [2.001, 12.006, 0.0], [2.001, 4.002, 0.0], [2.001, 8.004, 0.0], [6.003, 10.005, 1.549], [6.003, 2.001, 1.549], [6.003, 6.003, 1.549], [2.001, 10.005, 1.549], [2.001, 2.001, 1.549], [2.001, 6.003, 1.549], [8.004, 10.005, 3.098], [0.0, 2.001, 3.098], [0.0, 6.003, 3.098], [4.002, 10.005, 3.098], [4.002, 2.001, 3.098], [4.002, 6.003, 3.098], [0.0, 0.0, 4.406], [0.0, 4.002, 4.406], [0.0, 8.004, 4.406], [4.002, 12.006, 4.406], [4.002, 4.002, 4.406], [4.002, 8.004, 4.406], [5.974, -0.011, 5.745], [6.009, 4.01, 5.74], [5.998, 8.13, 5.788], [1.988, 11.88, 5.659], [2.026, 3.939, 5.694], [2.003, 8.032, 5.716], [2.275, 5.99, 7.127], [2.008, 1.857, 7.141], [5.972, 1.994, 7.288], [1.894, 9.98, 7.34], [6.094, 6.071, 7.2], [5.705, 10.107, 7.483], [8.058, 1.993, 8.725], [0.324, 5.853, 8.755], [7.868, 10.366, 8.906], [3.922, 1.81, 8.772], [3.65, 10.04, 9.215], [4.163, 6.122, 8.939], [6.967, 8.516, 10.14], [3.415, 3.916, 9.621], [0.737, 3.814, 10.055], [0.193, 0.428, 10.442], [1.296, 7.153, 10.608], [3.332, 0.205, 10.542], [1.516, 9.934, 10.989], [6.413, 5.72, 10.437], [4.273, 8.018, 10.963], [4.949, 3.794, 11.47], [5.74, 10.086, 11.568], [2.478, 4.662, 12.181], [1.681, 0.581, 12.745], [7.34, 3.126, 12.456], [4.402, 2.116, 13.251], [7.118, 8.349, 13.049], [6.833, 11.816, 13.037], [5.439, 5.596, 13.244], [2.206, 7.55, 13.178], [3.832, 10.435, 13.252], [8.03, 5.916, 12.514], [1.037, 10.06, 13.635], [4.643, 7.906, 13.913], [1.577, 2.938, 13.745], [0.52, 5.094, 14.961], [4.985, 0.424, 15.582], [5.731, 3.888, 15.688], [2.092, 11.504, 15.692], [-0.122, 1.722, 15.36], [6.364, 7.091, 15.846], [7.203, 10.405, 15.731], [3.436, 6.07, 15.64], [1.289, 8.304, 15.833], [4.253, 9.342, 16.029], [2.866, 2.774, 15.886], [4.737, 2.406, 18.257], [1.778, 1.309, 18.257], [6.892, 0.3, 18.102], [5.335, 5.642, 18.284], [2.538, 4.576, 18.301], [-0.323, 3.536, 17.952], [6.213, 8.933, 18.268], [3.163, 7.735, 18.339], [0.292, 6.656, 18.148], [4.007, 11.256, 18.3], [1.112, 10.089, 18.266], [2.872, 2.798, 20.925], [-0.021, 1.729, 20.641], [5.123, 0.703, 20.732], [3.51, 6.037, 21.013], [0.7, 4.915, 20.599], [5.792, 3.887, 20.771], [4.3, 9.201, 20.693], [1.346, 8.332, 20.859], [6.518, 7.008, 20.73], [2.132, 11.552, 20.793], [7.232, 10.559, 20.642]]}, "structure_relaxed_in_r2scan": {"lattice_angstrom": [[8.004, 0.0, 0.0], [0.0, 12.006, 0.0], [1.607, 3.909, 38.515]], "species": ["Hf", "Hf", "Hf", "Hf", "Hf", "Hf", "Hf", "Hf", "Hf", "Hf", "Hf", "P", "P", "P", "P", "Hf", "Hf", "Hf", "Hf", "Hf", "Hf", "Hf", "Hf", "P", "Hf", "P", "Hf", "Hf", "In", "In", "In", "In", "In", "In", "P", "P", "P", "P", "P", "P", "Ga", "Ga", "Ga", "Ga", "Ga", "Ga", "P", "P", "P", "P", "P", "P", "In", "In", "In", "In", "In", "In", "P", "P", "P", "P", "P", "P", "Ga", "Ga", "Ga", "Ga", "Ga", "Ga", "P", "P", "P", "P", "P", "P", "In", "In", "In", "In", "In", "In", "P", "P", "P", "P", "P", "P", "Ga", "Ga", "Ga", "Ga", "Ga", "Ga", "P", "P", "P", "P", "P", "P", "In", "In", "In", "In", "In", "In", "P", "P", "P", "P", "P", "P", "Ga", "Ga", "Ga", "Ga", "Ga", "Ga", "Hf", "Hf", "Hf", "P", "P", "Hf", "Hf", "Hf", "Hf", "Hf", "Hf", "Hf", "Hf", "Hf", "P", "P", "P", "P", "Hf", "Hf", "Hf", "Hf", "Hf", "Hf", "Hf", "Hf", "Hf", "Hf", "Hf", "Hf", "Hf", "Hf", "Hf", "Hf", "Hf", "Hf", "Hf", "Hf", "Hf", "Hf", "Hf", "Hf", "Hf", "Hf", "Hf", "Hf", "Hf", "Hf", "Hf", "Hf", "Hf"], "cartesian_positions_angstrom": [[2.553, 7.204, -15.585], [6.154, 11.538, -15.419], [4.667, 4.981, -15.625], [6.878, 2.749, -15.396], [5.424, 8.367, -15.372], [3.257, 10.517, -15.249], [3.994, 1.716, -15.184], [0.282, 9.307, -15.078], [1.617, 4.1, -15.061], [7.561, 6.307, -14.991], [1.051, 0.526, -14.735], [0.456, 2.442, -13.252], [3.531, 8.385, -13.46], [7.548, 11.013, -13.074], [3.212, 0.307, -13.006], [1.719, 6.507, -12.86], [5.983, 1.203, -12.754], [5.022, 10.315, -12.712], [4.733, 6.168, -12.895], [1.884, 10.07, -12.472], [2.853, 2.985, -12.364], [7.109, 8.07, -12.379], [7.346, 4.495, -12.477], [5.091, 3.552, -13.481], [0.685, 0.756, -11.309], [1.161, 8.134, -10.851], [3.748, 8.079, -10.648], [3.867, 0.226, -10.489], [6.19, 10.108, -10.068], [1.957, 5.321, -10.21], [6.074, 5.825, -10.079], [6.107, 2.63, -10.18], [2.19, 2.544, -9.528], [1.729, 10.455, -9.557], [3.978, 6.116, -8.538], [4.022, 10.048, -8.429], [4.309, 1.942, -8.3], [0.053, 5.938, -8.439], [-0.014, 1.94, -8.408], [7.793, 10.006, -8.112], [-0.043, 0.048, -6.965], [-0.011, 4.005, -7.087], [0.002, 7.875, -7.051], [4.037, 12.001, -6.953], [4.032, 4.08, -7.068], [4.001, 7.981, -7.042], [6.002, 0.004, -5.646], [6.016, 4.01, -5.729], [5.999, 7.99, -5.727], [1.998, 12.01, -5.715], [2.011, 4.004, -5.755], [2.0, 8.007, -5.733], [6.003, 10.005, -4.164], [6.003, 2.001, -4.164], [6.003, 6.003, -4.164], [2.001, 10.005, -4.164], [2.001, 2.001, -4.164], [2.001, 6.003, -4.164], [8.004, 10.005, -2.616], [0.0, 2.001, -2.616], [0.0, 6.003, -2.616], [4.002, 10.005, -2.616], [4.002, 2.001, -2.616], [4.002, 6.003, -2.616], [0.0, 0.0, -1.308], [0.0, 4.002, -1.308], [0.0, 8.004, -1.308], [4.002, 12.006, -1.308], [4.002, 4.002, -1.308], [4.002, 8.004, -1.308], [6.003, 0.0, 0.0], [6.003, 4.002, 0.0], [6.003, 8.004, 0.0], [2.001, 12.006, 0.0], [2.001, 4.002, 0.0], [2.001, 8.004, 0.0], [6.003, 10.005, 1.549], [6.003, 2.001, 1.549], [6.003, 6.003, 1.549], [2.001, 10.005, 1.549], [2.001, 2.001, 1.549], [2.001, 6.003, 1.549], [8.004, 10.005, 3.098], [0.0, 2.001, 3.098], [0.0, 6.003, 3.098], [4.002, 10.005, 3.098], [4.002, 2.001, 3.098], [4.002, 6.003, 3.098], [0.0, 0.0, 4.406], [0.0, 4.002, 4.406], [0.0, 8.004, 4.406], [4.002, 12.006, 4.406], [4.002, 4.002, 4.406], [4.002, 8.004, 4.406], [5.973, 0.014, 5.738], [6.009, 4.011, 5.733], [5.997, 8.12, 5.782], [1.991, 11.883, 5.668], [2.025, 3.945, 5.696], [2.003, 8.038, 5.722], [2.251, 5.993, 7.144], [1.994, 1.86, 7.161], [5.97, 2.01, 7.313], [1.908, 9.977, 7.378], [6.118, 6.064, 7.217], [5.719, 10.123, 7.449], [8.051, 2.006, 8.735], [0.314, 5.872, 8.791], [7.854, 10.332, 8.905], [3.91, 1.861, 8.782], [3.722, 10.076, 9.196], [4.159, 6.137, 8.912], [6.972, 8.483, 10.141], [3.416, 3.966, 9.664], [0.679, 3.834, 10.096], [0.145, 0.422, 10.446], [1.341, 7.14, 10.631], [3.37, 0.265, 10.57], [1.592, 9.951, 10.928], [6.349, 5.702, 10.459], [4.276, 7.987, 11.002], [4.93, 3.776, 11.532], [5.755, 10.061, 11.552], [2.489, 4.622, 12.268], [1.684, 0.56, 12.736], [7.304, 3.149, 12.505], [4.39, 2.035, 13.26], [7.138, 8.341, 13.009], [6.854, 11.802, 13.008], [5.404, 5.61, 13.262], [2.203, 7.534, 13.22], [3.838, 10.426, 13.222], [8.028, 5.909, 12.544], [1.048, 10.059, 13.587], [4.647, 7.926, 13.938], [1.514, 2.908, 13.784], [0.519, 5.097, 14.981], [5.002, 0.43, 15.555], [5.773, 3.901, 15.646], [2.082, 11.53, 15.692], [-0.17, 1.714, 15.345], [6.378, 7.108, 15.843], [7.169, 10.356, 15.715], [3.437, 6.076, 15.689], [1.326, 8.365, 15.859], [4.26, 9.357, 16.048], [2.883, 2.801, 15.857], [4.796, 2.386, 18.15], [1.821, 1.314, 18.25], [6.927, 0.274, 18.062], [5.375, 5.572, 18.232], [2.592, 4.56, 18.337], [-0.269, 3.513, 17.899], [6.298, 8.902, 18.272], [3.225, 7.664, 18.32], [0.356, 6.614, 18.063], [4.041, 11.305, 18.242], [1.19, 10.102, 18.289], [2.843, 2.797, 20.958], [-0.017, 1.764, 20.597], [5.107, 0.759, 20.689], [3.494, 6.015, 21.03], [0.666, 4.863, 20.561], [5.761, 3.872, 20.755], [4.256, 9.242, 20.609], [1.314, 8.303, 20.779], [6.481, 6.96, 20.691], [2.12, 11.573, 20.805], [7.231, 10.598, 20.613]]}}, {"contact_face": "(10-10)", "contact_strains_percent": [5.0, -5.5], "area_angstrom2": 96.1, "formula": "Ga24Hf58In24P54", "electron_barrier_eV": 0.79, "hole_barrier_eV": 0.95, "interface_energy_J_per_m2": -1.43, "depth_of_the_deepest_atom_whose_bonding_differs_from_the_bulks_angstrom": 4.1, "k_mesh": [4, 2, 1], "largest_force_eV_per_angstrom": 0.092, "relaxation_settled": true, "thickest_mixed_layer_angstrom": 3.8, "contact_atoms": 58, "contact_atoms_over_3.6_angstrom_from_the_semiconductors": 18, "structure_from_the_learned_potential": {"lattice_angstrom": [[8.004, 0.0, 0.0], [0.0, 12.006, 0.0], [1.337, -5.006, 36.165]], "species": ["Hf", "Hf", "Hf", "Hf", "Hf", "Hf", "P", "P", "P", "P", "Hf", "Hf", "Hf", "Hf", "Hf", "Hf", "Hf", "Hf", "P", "Hf", "P", "Hf", "In", "In", "In", "In", "In", "In", "P", "P", "P", "P", "P", "P", "Ga", "Ga", "Ga", "Ga", "Ga", "Ga", "P", "P", "P", "P", "P", "P", "In", "In", "In", "In", "In", "In", "P", "P", "P", "P", "P", "P", "Ga", "Ga", "Ga", "Ga", "Ga", "Ga", "P", "P", "P", "P", "P", "P", "In", "In", "In", "In", "In", "In", "P", "P", "P", "P", "P", "P", "Ga", "Ga", "Ga", "Ga", "Ga", "Ga", "P", "P", "P", "P", "P", "P", "In", "In", "In", "In", "In", "In", "P", "P", "P", "P", "Ga", "P", "Ga", "Hf", "Ga", "Hf", "Hf", "Ga", "Ga", "P", "P", "Ga", "P", "Hf", "Hf", "P", "Hf", "Hf", "Hf", "Hf", "Hf", "Hf", "P", "Hf", "P", "P", "Hf", "Hf", "Hf", "Hf", "Hf", "Hf", "Hf", "Hf", "Hf", "Hf", "Hf", "Hf", "Hf", "Hf", "Hf", "Hf", "Hf", "Hf", "Hf", "Hf", "Hf", "Hf", "Hf", "Hf", "Hf", "Hf", "Hf", "Hf", "Hf", "Hf"], "cartesian_positions_angstrom": [[6.456, 11.014, -15.169], [1.032, 3.196, -15.162], [6.35, 4.965, -15.111], [3.914, 7.383, -14.821], [3.575, 1.517, -14.606], [0.952, 9.072, -14.391], [4.34, 5.48, -13.119], [0.121, 4.551, -13.082], [-0.005, 11.048, -12.922], [3.049, 8.95, -12.793], [5.644, 9.452, -12.838], [6.717, 6.68, -12.778], [1.852, 6.62, -12.73], [0.268, 1.74, -12.715], [2.548, 11.439, -12.474], [5.734, 3.416, -12.579], [2.515, 3.774, -12.408], [5.744, 0.325, -12.518], [3.796, 1.733, -12.004], [0.61, 8.981, -11.192], [6.229, 8.048, -10.7], [3.746, 8.297, -10.272], [6.008, 5.287, -9.988], [1.817, 5.744, -9.966], [6.17, 1.94, -9.911], [5.943, 10.827, -9.934], [1.918, 2.177, -9.862], [2.077, 11.058, -9.616], [3.962, 6.101, -8.492], [-0.01, 9.987, -8.504], [4.052, 10.01, -8.296], [4.043, 2.066, -8.394], [7.91, 5.877, -8.315], [0.016, 2.004, -8.186], [0.031, -0.035, -7.02], [-0.015, 3.996, -6.918], [-0.011, 7.962, -7.139], [4.024, 12.142, -6.984], [3.978, 4.034, -7.063], [4.025, 7.974, -6.976], [6.029, -0.015, -5.716], [5.953, 4.017, -5.7], [6.042, 8.006, -5.737], [2.023, 11.993, -5.709], [2.02, 4.012, -5.7], [1.975, 8.004, -5.761], [6.003, 10.005, -4.164], [6.003, 2.001, -4.164], [6.003, 6.003, -4.164], [2.001, 10.005, -4.164], [2.001, 2.001, -4.164], [2.001, 6.003, -4.164], [8.004, 10.005, -2.616], [0.0, 2.001, -2.616], [0.0, 6.003, -2.616], [4.002, 10.005, -2.616], [4.002, 2.001, -2.616], [4.002, 6.003, -2.616], [0.0, 0.0, -1.308], [0.0, 4.002, -1.308], [0.0, 8.004, -1.308], [4.002, 12.006, -1.308], [4.002, 4.002, -1.308], [4.002, 8.004, -1.308], [6.003, 0.0, 0.0], [6.003, 4.002, 0.0], [6.003, 8.004, 0.0], [2.001, 12.006, 0.0], [2.001, 4.002, 0.0], [2.001, 8.004, 0.0], [6.003, 10.005, 1.549], [6.003, 2.001, 1.549], [6.003, 6.003, 1.549], [2.001, 10.005, 1.549], [2.001, 2.001, 1.549], [2.001, 6.003, 1.549], [8.004, 10.005, 3.098], [0.0, 2.001, 3.098], [0.0, 6.003, 3.098], [4.002, 10.005, 3.098], [4.002, 2.001, 3.098], [4.002, 6.003, 3.098], [0.0, 0.0, 4.406], [0.0, 4.002, 4.406], [0.0, 8.004, 4.406], [4.002, 12.006, 4.406], [4.002, 4.002, 4.406], [4.002, 8.004, 4.406], [6.007, -0.093, 5.692], [6.0, 4.159, 5.75], [5.983, 7.877, 5.728], [2.018, 11.99, 5.712], [2.027, 4.125, 5.748], [1.97, 7.95, 5.705], [6.27, 2.022, 6.999], [2.239, 2.048, 7.119], [5.796, 9.878, 7.223], [1.87, 9.966, 7.218], [2.486, 6.084, 7.407], [5.659, 6.073, 7.631], [7.813, 10.028, 8.713], [4.326, 1.723, 8.711], [3.797, 9.405, 8.75], [0.247, 2.024, 8.725], [5.411, 3.641, 9.532], [0.874, 6.472, 9.813], [7.799, 12.025, 9.881], [3.365, 7.205, 10.156], [0.14, 8.662, 10.586], [2.538, 2.377, 10.572], [6.562, 5.826, 10.634], [4.026, 10.45, 10.793], [7.663, 3.198, 10.894], [2.01, 11.874, 10.92], [3.767, 4.719, 10.962], [5.604, 1.105, 10.968], [5.582, 8.12, 11.355], [1.415, 5.053, 12.282], [6.526, 10.673, 12.588], [2.144, 7.605, 12.465], [0.436, 1.025, 12.588], [1.424, 10.134, 12.912], [3.75, 0.296, 12.835], [4.868, 3.249, 12.914], [4.431, 6.256, 12.955], [7.454, 7.596, 13.128], [6.887, 5.068, 13.257], [4.176, 9.133, 13.311], [2.249, 2.676, 13.273], [6.163, 1.066, 13.862], [7.818, 3.09, 14.74], [2.341, 7.286, 15.014], [7.774, 9.274, 15.386], [5.063, 11.137, 15.347], [2.348, 0.986, 15.284], [5.37, 5.09, 15.425], [8.055, 5.967, 15.86], [7.693, 0.182, 15.841], [5.141, 8.084, 15.939], [2.641, 4.196, 15.42], [5.061, 2.187, 16.013], [2.534, 10.012, 16.03], [6.605, 4.182, 17.941], [6.399, 10.183, 17.968], [3.646, 6.156, 17.711], [1.122, 2.306, 17.59], [3.724, 0.16, 17.923], [1.073, 8.095, 17.991], [6.303, 7.138, 18.581], [6.415, 1.184, 18.576], [3.864, 9.006, 18.716], [1.309, 5.059, 18.758], [3.85, 3.253, 18.691], [1.038, 11.249, 18.475], [4.96, 5.414, 20.858], [4.917, 11.389, 20.645], [2.467, 7.102, 20.812], [7.871, 3.03, 20.482], [2.334, 1.225, 20.496], [7.704, 8.992, 20.634]]}, "structure_relaxed_in_r2scan": {"lattice_angstrom": [[8.004, 0.0, 0.0], [0.0, 12.006, 0.0], [1.327, -5.027, 36.238]], "species": ["Hf", "Hf", "Hf", "Hf", "Hf", "Hf", "P", "P", "P", "P", "Hf", "Hf", "Hf", "Hf", "Hf", "Hf", "Hf", "Hf", "P", "Hf", "P", "Hf", "In", "In", "In", "In", "In", "In", "P", "P", "P", "P", "P", "P", "Ga", "Ga", "Ga", "Ga", "Ga", "Ga", "P", "P", "P", "P", "P", "P", "In", "In", "In", "In", "In", "In", "P", "P", "P", "P", "P", "P", "Ga", "Ga", "Ga", "Ga", "Ga", "Ga", "P", "P", "P", "P", "P", "P", "In", "In", "In", "In", "In", "In", "P", "P", "P", "P", "P", "P", "Ga", "Ga", "Ga", "Ga", "Ga", "Ga", "P", "P", "P", "P", "P", "P", "In", "In", "In", "In", "In", "In", "P", "P", "P", "P", "Ga", "P", "Ga", "Hf", "Ga", "Hf", "Hf", "Ga", "Ga", "P", "P", "Ga", "P", "Hf", "Hf", "P", "Hf", "Hf", "Hf", "Hf", "Hf", "Hf", "P", "Hf", "P", "P", "Hf", "Hf", "Hf", "Hf", "Hf", "Hf", "Hf", "Hf", "Hf", "Hf", "Hf", "Hf", "Hf", "Hf", "Hf", "Hf", "Hf", "Hf", "Hf", "Hf", "Hf", "Hf", "Hf", "Hf", "Hf", "Hf", "Hf", "Hf", "Hf", "Hf"], "cartesian_positions_angstrom": [[6.492, 10.957, -15.179], [1.053, 3.314, -15.072], [6.459, 4.9, -15.103], [3.996, 7.429, -14.797], [3.609, 1.581, -14.581], [0.988, 9.111, -14.432], [4.262, 5.487, -13.086], [0.067, 4.468, -12.808], [-0.002, 11.015, -12.919], [3.055, 8.917, -12.803], [5.643, 9.436, -12.837], [6.706, 6.657, -12.791], [1.764, 6.525, -12.924], [0.248, 1.723, -12.722], [2.557, 11.484, -12.437], [5.72, 3.429, -12.544], [2.505, 3.736, -12.288], [5.727, 0.257, -12.526], [3.855, 1.73, -12.0], [0.602, 8.93, -11.232], [6.236, 7.994, -10.715], [3.777, 8.359, -10.27], [5.956, 5.227, -10.007], [1.792, 5.828, -10.068], [6.18, 1.922, -9.956], [5.945, 10.829, -9.979], [1.897, 1.918, -9.907], [2.082, 10.931, -9.61], [3.92, 6.1, -8.525], [-0.045, 10.016, -8.477], [4.092, 10.008, -8.266], [4.035, 2.035, -8.416], [7.893, 5.892, -8.378], [0.004, 2.008, -8.2], [0.009, -0.009, -7.013], [0.001, 4.012, -6.959], [-0.041, 7.953, -7.155], [4.02, 12.157, -6.977], [3.969, 4.006, -7.088], [4.005, 7.952, -6.976], [6.019, -0.012, -5.699], [5.961, 4.02, -5.72], [6.022, 8.0, -5.732], [2.01, 11.997, -5.706], [2.019, 4.015, -5.706], [1.953, 8.002, -5.763], [6.003, 10.005, -4.164], [6.003, 2.001, -4.164], [6.003, 6.003, -4.164], [2.001, 10.005, -4.164], [2.001, 2.001, -4.164], [2.001, 6.003, -4.164], [8.004, 10.005, -2.616], [0.0, 2.001, -2.616], [0.0, 6.003, -2.616], [4.002, 10.005, -2.616], [4.002, 2.001, -2.616], [4.002, 6.003, -2.616], [0.0, 0.0, -1.308], [0.0, 4.002, -1.308], [0.0, 8.004, -1.308], [4.002, 12.006, -1.308], [4.002, 4.002, -1.308], [4.002, 8.004, -1.308], [6.003, 0.0, 0.0], [6.003, 4.002, 0.0], [6.003, 8.004, 0.0], [2.001, 12.006, 0.0], [2.001, 4.002, 0.0], [2.001, 8.004, 0.0], [6.003, 10.005, 1.549], [6.003, 2.001, 1.549], [6.003, 6.003, 1.549], [2.001, 10.005, 1.549], [2.001, 2.001, 1.549], [2.001, 6.003, 1.549], [8.004, 10.005, 3.098], [0.0, 2.001, 3.098], [0.0, 6.003, 3.098], [4.002, 10.005, 3.098], [4.002, 2.001, 3.098], [4.002, 6.003, 3.098], [0.0, 0.0, 4.406], [0.0, 4.002, 4.406], [0.0, 8.004, 4.406], [4.002, 12.006, 4.406], [4.002, 4.002, 4.406], [4.002, 8.004, 4.406], [6.006, -0.099, 5.695], [5.989, 4.163, 5.75], [5.987, 7.869, 5.748], [2.02, 11.997, 5.715], [2.025, 4.119, 5.733], [1.97, 7.989, 5.699], [6.232, 2.016, 6.997], [2.237, 2.056, 7.136], [5.84, 9.874, 7.247], [1.912, 9.988, 7.252], [2.4, 6.086, 7.372], [5.48, 6.064, 7.618], [7.855, 10.104, 8.733], [4.318, 1.718, 8.756], [3.842, 9.429, 8.769], [0.214, 2.134, 8.702], [5.394, 3.666, 9.484], [0.916, 6.499, 9.711], [7.854, 12.13, 9.876], [3.445, 7.133, 10.063], [0.115, 8.644, 10.542], [2.4, 2.428, 10.574], [6.631, 5.803, 10.597], [4.069, 10.507, 10.803], [7.615, 3.172, 11.025], [2.034, 11.895, 10.97], [3.692, 4.669, 10.935], [5.653, 1.126, 11.017], [5.616, 8.078, 11.323], [1.419, 5.083, 12.34], [6.519, 10.719, 12.566], [2.204, 7.645, 12.395], [0.43, 1.002, 12.646], [1.486, 10.142, 12.983], [3.768, 0.344, 12.867], [4.924, 3.284, 12.894], [4.466, 6.238, 12.866], [7.497, 7.63, 13.081], [6.885, 5.086, 13.258], [4.285, 9.101, 13.306], [2.26, 2.676, 13.307], [6.16, 1.095, 13.898], [7.8, 3.116, 14.752], [2.365, 7.279, 14.927], [7.749, 9.306, 15.393], [5.062, 11.127, 15.341], [2.29, 0.885, 15.316], [5.37, 5.127, 15.442], [8.082, 5.986, 15.867], [7.627, 0.235, 15.945], [5.103, 8.107, 16.017], [2.62, 4.195, 15.451], [5.052, 2.211, 16.021], [2.537, 9.962, 16.087], [6.681, 4.131, 17.971], [6.442, 10.146, 18.047], [3.644, 6.134, 17.739], [1.187, 2.294, 17.619], [3.768, 0.138, 17.889], [1.075, 8.054, 18.022], [6.288, 7.104, 18.581], [6.427, 1.179, 18.659], [3.838, 9.021, 18.807], [1.321, 5.055, 18.833], [3.933, 3.268, 18.698], [1.092, 11.2, 18.501], [4.97, 5.472, 20.951], [4.92, 11.452, 20.747], [2.463, 7.124, 20.904], [7.92, 3.0, 20.537], [2.406, 1.236, 20.344], [7.757, 8.924, 20.656]]}}], "notes_on_the_results": {"notes": ["in cells 1, 2, 3 and 4 the two interfaces together are rich in the semiconductor's anions, as the search could choose among a face's endings and add atoms; a real contact with fewer to draw on could have another barrier", "in all of its cells the two crystals have mixed, so the interface isn't abrupt: the barrier there is that of the mixed layer found, and not of the contact's own crystal and face, and the interface energy includes the heat of that reaction, as far as this thin cell and short search let it go", "the search could add or remove atoms at the chemical potentials given, as if from a reservoir, and the interface energy includes what that gained; had the two crystals been their only source, with pure elements left over or the alloy's proportions shifted, the same cells would give −1.33 J/m², or less if those elements reacted in turn", "along (001) this ordered alloy is a stack of pure planes, and the search tried only three of each face's four endings, so which parent compound's layer meets the contact, and a surplus of up to a plane, may come from that limit or from only a slight preference"]}, "run_times": ["structure search with the learned potential PET-MAD, 6 runs (84 to 169 atoms): 376 to 855 s each on 16 vCPUs (AMD EPYC).", "r²SCAN relaxation in our DFT code, 4 runs (84 to 169 atoms): 244 to 754 s each on 16 vCPUs (AMD EPYC).", "r²SCAN single point in our DFT code (106 atoms): 1,031 s on 16 vCPUs (Intel Xeon).", "r²SCAN single point in our DFT code, 3 runs (84 to 169 atoms): 203 to 377 s each on 16 vCPUs (AMD EPYC)."]}